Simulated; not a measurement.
{"formula": "InPS4", "space_group": "I-4", "property": "point defect", "of": {"defect": "Mn on In's site"}, "method": {"name": "HSE06 supercell at one k-point, with the atoms held where r²SCAN left them after a search in PBEsol, and corrected for its size", "program": "VASP 6.6.1, with our DFT code for the band gap and the permittivities, and pydefect 0.10.1 for the correction", "known_error": "Twelve levels of V to Ni in five semiconductors, none an oxide or halide, lay 0.2 eV too near the valence band on average and up to 0.75."}, "notes": ["Charges from +4 to −2 were calculated, in a supercell of 48 atoms whose images lie 11.5 Å apart. There, at one mean-value k-point, away from Γ, VASP relaxed 35 defect structures with PBEsol, and then, with r²SCAN, the best at each charge that the defect held. A relaxation stops, often at its first step in the second functional, once it is predicted to gain under 4 meV more in the first or 8 meV in the second, and that gain is counted. One that runs out of steps may have up to 50 meV left. The size correction (after Kumagai and Oba) uses a static permittivity of 7.6 to 10.1 by axis.", "Where Mn has a partly filled d or f shell, its levels are less sure, since its structures and spins come from semilocal functionals, and a hybrid too can misplace such a shell.", "Only the nearest neighbours are listed, so longer bonds may be left out.", "The remaining notes are on the crystal's structure and ground state.", "The gap in r²SCAN is typically 20 to 30% too narrow, by our tests."], "caution": "Some of these results are doubtful; see the notes after them.", "values": {"host_band_gap_eV": 3.5, "stable_charges": [0, -1], "transition_levels": [{"charges": "0/-1", "above_valence_band_eV": 0.81, "below_conduction_band_eV": 2.69}]}, "structure": {"cell": {"a": 5.757, "c": 9.043}, "sites": [["In", "2a", 0, 0, 0], ["P", "2c", 0, 0.5, 0.25], ["S", "8g", 0.1953, 0.2688, 0.3693]], "relaxed_in": "r²SCAN", "starting_structure": "a measured one from the Crystallography Open Database"}, "ground_state": {"method": "r²SCAN", "program": "our DFT code", "energy_above_hull_meV_per_atom": 0, "magnetic_order": "none"}, "notes_on_the_results": {"notes": ["VASP then ran HSE06 on six of the defect's structures and on the perfect cell, with the atoms held. Those are the states that were stable in r²SCAN or might become so, with any other spin that lay lowest in PBEsol but that neither of the two could hold, and the hybrid hasn't tested any other charge. The valence-band top is the perfect cell's highest level, moved by r²SCAN's step from its k-point to the true top, and the gap of 3.5 eV is HSE06's by our DFT code.", "As the Fermi level rises through the gap, the defect's charge goes from 0 to −1. (0/−1) lies 0.81 eV above the valence-band top and 2.69 eV below the conduction-band bottom. No positive state was found to be stable in the gap (though the crossing (+1/0) lies only 0.10 eV inside the valence band).", "Counting from the valence-band top, the study from r²SCAN's energies, in the same gap, has (+1/0) at 0.31 eV; (0/−1) at 1.19 eV.", "At a charge of 0, with four unpaired electrons and 92% of the atoms' spin on one Mn, it has 4 S at 2.35 Å, where In had 4 S at 2.50 Å. At a charge of −1, with five unpaired electrons and 98% of the atoms' spin on one Mn, it has 4 S at 2.42 Å, where In had 4 S at 2.50 Å.", "In HSE06 some of the charge is in a band at a charge of +4, so that state is left out.", "HSE06 often makes so wide a gap too narrow, by a few tenths of an eV or, in the widest, by over 2 eV, so levels may lie further from one edge or both than is given, and one just inside the true gap may be missed.", "The remaining notes are on the crystal's structure and ground state.", "Learned potentials relaxed some other structures of this formula and put them higher, and DFT didn't calculate them, so one may still be lower."]}, "run_times": {"this_property": ["Our DFT code, r²SCAN single point (6 atoms, 4×4×4 k-mesh): 6 s on 4 vCPUs (AMD EPYC).", "Our DFT code, HSE06 single point with band energies (6 atoms, 4×4×4 k-mesh, bands at 1 k-point): 15 s on 16 vCPUs (AMD EPYC).", "Our DFT code, r²SCAN single point with band energies (6 atoms, 5×5×5 k-mesh, bands at 4 k-points): 7 s on 4 vCPUs (AMD EPYC).", "Our DFT code, r²SCAN DFPT Γ-point phonons, permittivity and Born charges with their ground state (6 atoms, 5×5×5 k-mesh, further k-points of its own for the field's response): 17 s on 16 vCPUs (AMD EPYC).", "pydefect, finite-size charge corrections, 45 runs: 2 to 3 s each on 4 vCPUs (AMD EPYC), summing to 98 s.", "Its runs, timed or not, include those on the perfect crystal, and the semilocal search for the defect's structures."]}}